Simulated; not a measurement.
{"formula": "Ba7SrCu7CoO24", "space_group": "R3m", "property": "electric field gradients and quadrupole couplings", "method": {"name": "r²SCAN", "program": "dft", "known_error": "In our tests on 74 crystals, none a known magnet or with a U, 83 quadrupole couplings lay typically 10% from the measured ones, but small ones can be far off, and in four salts with nearly degenerate d orbitals Fe's Mössbauer splittings were mostly 1.6 to 3 times too large."}, "notes": ["The gradients are those of the magnetic state, whose order, uneven filling of the orbitals or slight distortion can give a site a gradient or an asymmetry that the structure's symmetry forbids. An NQR line leaves out the hyperfine field of that order, which would split it.", "The remaining notes are on the crystal's structure and ground state.", "Without a U, r²SCAN can turn an insulating oxide or halide with moments into a metal.", "r²SCAN can give a metal moments that are too large, or that the real one lacks, and can choose the wrong order."], "caution": "Some of these results are doubtful; see the notes after them.", "structure": {"cell": {"a": 11.124, "c": 13.615}, "sites": [["Ba", "3a", 0, 0, 0], ["Ba", "9b", 0.1659, 0.8341, 0.3322], ["Ba", "9b", 0.1675, 0.8325, 0.8329], ["Sr", "3a", 0, 0, 0.4968], ["Cu", "3a", 0, 0, 0.2496], ["Cu", "9b", 0.167, 0.833, 0.0827], ["Cu", "9b", 0.1664, 0.8336, 0.5823], ["Co", "3a", 0, 0, 0.7476], ["O", "9b", 0.079, 0.921, 0.6667], ["O", "9b", 0.0838, 0.9162, 0.1663], ["O", "9b", 0.2518, 0.7482, 0.0029], ["O", "9b", 0.2534, 0.7466, 0.4948], ["O", "18c", 0.001, 0.2446, 0.4995], ["O", "18c", 0.0828, 0.4156, 0.6652]], "relaxed_in": "r²SCAN", "starting_structure": "a calculated one from the Materials Project"}, "values": {"sites": null}, "ground_state": {"method": "r²SCAN", "program": "dft", "energy_above_hull_meV_per_atom": 178, "magnetic_order": "ferromagnetic"}, "notes_on_the_results": {"notes": ["The gradients are for atoms at rest. Vzz is the tensor's principal value of largest size, in 10²¹ V/m², and η its asymmetry. C_Q is the size of eQVzz/h, for ⁶³Cu, which has spin 3/2 and Q = −220 mb (Stone, IAEA, INDC(NDS)-0833, 2021). A site's number counts its element's sites in the structure's order. None is given as a value, since a gradient at Cu didn't settle.", "The gradient at Cu1 didn't settle, since its Vzz of about −0.04 changes by 0.05 on a coarser mesh of k-points.", "The gradient at Cu2 didn't settle, since its Vzz of about +0.47 changes by 0.30 on a coarser mesh of k-points.", "At Cu3, Vzz = −1.61 towards a neighbouring O and η = 0.03, so ⁶³Cu has C_Q = 8.55 MHz and its NQR line at 4.28 MHz.", "By Löwdin's projections, Cu3's d orbitals hold 9.12 electrons, and dxy + dx²−y² − (dxz + dyz)/2 − dz² is −0.10, with z along the axis of Vzz. These counts move charge from anions to cations, so they compare only between sites with like neighbours, and to about 0.03 electron. A positive imbalance makes Vzz more positive, but uneven p orbitals, which aren't counted, often outweigh it.", "Vzz at other sites: Ba1 +2.14, Ba2 +2.39, Ba3 −2.80, Sr +1.45, Co +0.50, O1 +14.9, O2 +18.9, O3 +18.8, O4 +14.9, O5 +18.3, O6 +18.5.", "At another element's site that isn't called unsure, a coarser mesh of k-points may change the gradient by up to a quarter, or by 0.04 × 10²¹ V/m² where it is small."]}, "run_times": {"this_property": ["r²SCAN single point with electric field gradients, 2 runs (40 atoms, spin-polarised): 2.8 min (256 k-points) and 3.3 min (108 k-points) on 16 vCPUs.", "r²SCAN single point (40 atoms, 196 k-points, spin-polarised): 5.7 min on 16 vCPUs (AMD EPYC).", "Together these used 3.2 vCPU-hours."]}}